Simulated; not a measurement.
{"formula": "FeCo3", "space_group": "Fm-3m", "property": "dilute substitutional solute", "of": {"solute": "Al"}, "method": {"name": "r²SCAN supercell, relaxed in a fixed cell and corrected for its strain", "program": "dft", "known_error": "In pure non-magnetic metals, plain r²SCAN missed 22 measured heats of solution by 0.13 eV on average and up to 0.5, 32 changes of volume by 0.6 Å³ and up to 3.8, with transition metals' the worst, and 18 bindings with a vacancy by 0.07 eV and up to 0.2, and all three heats at saturation were 0.3 to 0.7 eV too high; no compound was checked; no magnet was checked in this functional."}, "notes": ["One atom of Al took the place of one of Co or Fe in a ferromagnetic supercell of 64 atoms that repeats every 9.8 Å, and the atoms were relaxed in the fixed cell. Each of three unlike sites was calculated.", "No site between the atoms was calculated. Each relaxation kept its starting symmetry, so a lower form with less would have been missed. Zero-point motion and the entropy of vibrations are left out.", "An element's sites are numbered in the order in which the structure lists them.", "The remaining notes are on the crystal's structure and ground state.", "r²SCAN puts the magnetic metals Cr, Fe and Co too low in energy beside many of their compounds, so one that has been made can seem unstable, most of all where that element is among its competing phases.", "r²SCAN can give a metal moments that are too large, or that the real one lacks, and can choose the wrong order."], "values": {"replaces": "Co", "site": ["Co", "4b", 0.5, 0.5, 0.5], "heat_of_solution_from_its_element_eV": -1.16, "chemical_potential_of_the_replaced_atom_for_that_heat_from_its_element_eV": 0.0, "heat_of_solution_at_saturation_eV": -0.01, "change_of_volume_Å3_per_solute_atom": 1.5}, "structure": {"cell": {"a": 5.634}, "sites": [["Fe", "4a", 0, 0, 0], ["Co", "4b", 0.5, 0.5, 0.5], ["Co", "8c", 0.25, 0.25, 0.25]], "relaxed_in": "r²SCAN", "starting_structure": "an ordered model of a disordered alloy, made by putting other elements into a structure from the Materials Project or the Crystallography Open Database and relaxing it with the learned potential PET-OMat"}, "ground_state": {"method": "r²SCAN", "program": "dft", "energy_above_hull_meV_per_atom": 29, "magnetic_order": "ferromagnetic"}, "notes_on_the_results": {"notes": ["Its heat of solution on Co1 is −1.16 eV, counted from fcc Al (space group Fm-3m), so dissolving it gives off heat. That is for the growth of the host that favours the solute most, with a chemical potential, counted from the element at 0 K, of 0.00 eV for Co, in equilibrium with solid Fe₃Co₄ from Alexandria. It would be −0.90 eV on Fe and −0.41 eV on Co2, in the growth that favours each. At saturation the heat on Co1 is −0.01 eV, with chemical potentials, counted from the elements at 0 K, of −1.16 eV for Al and 0.00 eV for Co, in equilibrium with elemental Co and solid Fe₃Co₄Al from Alexandria. That heat depends on how stable solid Fe₃Co₄Al really is, for which only a predicted structure was used. With little or no cost even then, it may dissolve far beyond the dilute limit, or form a compound that isn't listed. The host lies 29 meV per atom above its competing phases, which set the chemical potentials. Its own atoms' are on average that much higher, and one element's may be several times that, which would shift the heats.", "Relaxing moves the nearest atoms: 8 Co by 0.03 Å outwards on average; 6 Fe by 0.01 Å inwards on average. By the cell's stress and the host's bulk modulus, each atom of Al would swell the crystal by 1.5 Å³, or 13% of a mean atom's volume. The Al has next to no moment. It changes the crystal's net moment by −2.93 μB."]}, "run_times": {"this_property": ["Choice of a supercell: 4 s on 16 vCPUs (Intel Xeon).", "r²SCAN single point, 3 runs (4 atoms, 3,456 k-points, spin-polarised): 10 s each on 4 vCPUs (AMD EPYC), summing to 30 s.", "r²SCAN single point, 3 runs (64 atoms, 6×6×6 k-mesh, spin-polarised): 1.9 to 4.1 min each on 16 vCPUs (AMD EPYC), summing to 8.0 min.", "r²SCAN relaxation in a fixed cell, 6 runs (64 atoms, 3×3×3 k-mesh, spin-polarised, 4 steps): 41 to 81 s each on 16 vCPUs (AMD EPYC), summing to 5.7 min.", "Together these used 3.7 vCPU-hours.", "Its runs, timed or not, include those on the perfect crystal, but not any shared ones behind its elements' energies and its competing phases."]}}